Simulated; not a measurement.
{"material": "amorphous Ga₆₀Zn₄₀ oxide", "family": "amorphous oxide semiconductors", "design": {"base": "Zn", "second": "Ga", "second_percent": 60, "third": null, "third_percent": 0, "fourth": null, "fourth_percent": 0}, "nominal_atomic_percent": {"Ga": 26.09, "O": 56.52, "Zn": 17.39}, "method": "The learned potential PET-MAD-S 1.6 cooled 6 melts of about 100 atoms (starting temperature 2700 to 3300 K) at 59 to 200 K/ps, with its pressure corrected to DFT's, to 45% of their starting temperature, and then to 300 K in a few ps. r²SCAN+rVV10 then relaxed each glass's atoms and volume at 0 K. Springs kept the hot anions from pairing. So fast a quench leaves more disorder than a real glass has, and the composition may really crystallise or unmix. VASP then calculated the cells in r²SCAN+rVV10 at one k-point, without spin. A cell counts as relaxed if no force is over 0.15 eV/Å. A learned potential proposes how the ions follow a strain or a field, and directions in which it slides are pinned. That can leave one cell's modulus a fifth too high. The moduli are Voigt's averages, an upper bound. Neighbours are counted within 1.32 times the cation's usual distance to its three nearest anions, and their means are over the cations. The mean bond length averages each kind of bond's median. The formation energy is from the elements' crystals and molecules, whose runs had their own cutoff and k-meshes, with no correction. The electrons' responses are plain r²SCAN's. ε∞ is from our DFT code, by perturbation theory on a 3×3×3 mesh, with the cells as VASP had relaxed them. The ions' part of κ is VASP's, with Born charges from a finite field at one k-point. The spectrum is VASP's, of independent electrons on a 3×3×3 mesh, with the empty bands raised by HSE06's shift. Tauc's line is fitted where α is 30,000 to 200,000 per cm, and no gap is given where it ends well below the cells' lowest transitions. The index is at 633 nm, from our DFT code's ε∞, with that spectrum's dispersion.", "check_against_measurements": {"summary": "Against measurements on dense films and bulk glasses of oxides and oxynitrides, this method's mean error, and its root-mean-square error in a change, were: density 1% low and 5% (45 cases); Young's modulus 18% low and 21% (29 cases); index 1% high and 3% (34 cases); dielectric constant κ 3% low and 37% (76 cases); Tauc gap 13% low and 23% (31 cases, and 1 with no value). Over amorphous materials of all sorts, they were 1% high and 2% for 50 bond lengths, and 1% high and 13% for 53 coordination numbers. No formation energy or thermal conductivity was compared. Those cases had ε∞ from VASP's finite field at one k-point, so the index and κ with our DFT code's ε∞ haven't been compared with measurements.", "properties": {"density": {"bar": "met", "least_change_taken_as_resolved": "12%"}, "Young's modulus": {"bar": "missed, with an error in a change of 21% (23% among films), against a bar of 11% and 64% for predicting no change", "least_change_taken_as_resolved": "26%"}, "refractive index": {"bar": "missed, with an error in a change of 4.1% among films, against a bar of 3.5% and 19% for predicting no change", "least_change_taken_as_resolved": "7%"}, "dielectric constant κ": {"bar": "missed, with an error in a change of 37% (45% among films), against a bar of 15% and 90% for predicting no change", "least_change_taken_as_resolved": "57%"}, "mean bond length": {"bar": "missed, with an error in a change of 2.7% among films, against a bar of 2% and 22% for predicting no change", "least_change_taken_as_resolved": "4%"}, "mean coordination number": {"bar": "missed, with an error in a change of 13% (15% among films), against a bar of 10% and 69% for predicting no change", "least_change_taken_as_resolved": "17%"}}}, "density_g_per_cm3": {"mean": 5.212, "standard_error": 0.063, "cells": 6}, "youngs_modulus_gpa": {"mean": 99.594, "standard_error": 0.805, "cells": 6}, "refractive_index": {"mean": 1.948, "standard_error": 0.004, "cells": 4}, "static_dielectric_constant": {"mean": 11.87, "standard_error": 0.367, "cells": 4}, "mean_coordination": {"mean": 4.292, "standard_error": 0.045, "cells": 6}, "mean_bond_length_angstrom": {"mean": 1.916, "standard_error": 0.006, "cells": 6}, "formation_energy_ev_per_atom": {"mean": -1.846, "standard_error": 0.003, "cells": 6}, "reuss_lower_bound_on_youngs_modulus_gpa": 93.111, "neighbours": {"Ga": {"O": {"number": 4.327, "median_distance_angstrom": 1.872}}, "O": {"Ga": {"number": 1.997, "median_distance_angstrom": 1.872}, "Zn": {"number": 1.305, "median_distance_angstrom": 1.982}}, "Zn": {"O": {"number": 4.24, "median_distance_angstrom": 1.982}}}, "notes_on_the_results": {"remarks": ["1 of the 6 melts showed Bragg peaks at first, and ended amorphous only when cooled again, faster.", "HSE06's highest filled and lowest empty levels at Γ, which may be a defect's, lie 2.79, 3.12, 3.01, 3.23 eV apart in the cells. It puts the six levels on each side of the gap 1.30 eV further apart, on average, than r²SCAN does.", "No Tauc gap is given, since the fitted line ends below the cells' lowest transitions.", "The cells' own indices are 1.941, 1.954, 1.941, 1.958, and those cells' mean density is 5.188 g/cm³."]}, "run_times": ["r²SCAN response to a field in our DFT code, 4 runs (99 to 101 atoms): 26 to 31 s each on one H100."]}